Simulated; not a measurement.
{"formula": "RbVF3", "space_group": "Pm-3m", "property": "magnetic ground state among collinear orders", "method": {"name": "r²SCAN+U (U = 1 eV on V)", "program": "dft", "known_error": "On oxides and halides with a U in our tests, it told rightly whether a magnet has a net moment or is an antiferromagnet in 158 of 184, missed measured ordered moments by 0.3 μB on average, and gave an order to 10 of 11 that really have none. Its competing phases and elements may have used one too. Put on one zero, their energies agreed within 0.13 meV per atom in nine of ten, but about one magnetic run in fifty ended in another state."}, "notes": ["The moments are spins alone, and a site's is that within a sphere whose radius is about 0.4 of its atom's shortest bond.", "In our tests on five chlorides and bromides, the gap in r²SCAN with a U was up to 1.5 eV too narrow. We have tested no fluoride, whose gap may be several eV too narrow."], "caution": "Some of these results are doubtful; see the notes after them.", "values": {"magnetic_order": "antiferromagnetic", "kind_of_order_is_decided_in_this_method": true, "net_moment_μB_per_formula_unit": 0.0, "site_moments_μB": {"V": [2.28, -2.28]}, "list_of_orders": [{"order": "the ground state's order (spins opposed in all of the V–V pairs at 4.19 Å)", "energy_meV_per_magnetic_atom": -32}, {"order": "spins opposed in 2/3 of the V–V pairs at 4.19 Å", "energy_meV_per_magnetic_atom": -22}, {"order": "spins opposed in 1/3 of the V–V pairs at 4.19 Å", "energy_meV_per_magnetic_atom": -10.8}, {"order": "parallel spins", "energy_meV_per_magnetic_atom": 0}]}, "structure": {"cell": {"a": 4.188}, "sites": [["Rb", "1a", 0, 0, 0], ["V", "1b", 0.5, 0.5, 0.5], ["F", "3c", 0, 0.5, 0.5]], "relaxed_in": "r²SCAN+U (U = 1 eV on V)", "starting_structure": "a measured one from the Crystallography Open Database"}, "ground_state": {"method": "r²SCAN+U", "program": "dft", "energy_above_hull_meV_per_atom": 0}, "notes_on_the_results": {"notes": ["By their coarse meshes of k-points, the list's energies can be several meV off.", "Spins are opposed in all of the V–V pairs at 4.19 Å and in none at 5.92 Å. The spins form alternating (111) layers, 2.4 Å apart. The pairs that F bridges at over 140° are V–F–V at 4.19 Å (180°), all opposed.", "This is the lowest state found from five collinear starts. The list's distances and energies, per V, are from rougher runs with fewer k-points, on the structure relaxed from parallel spins. With the full k-points, and relaxed only where that promised a gain, this state lies 32 meV per V below parallel spins. Relaxing this order promised next to no gain, so its structure is the one to which the parallel start relaxed. The list leaves out the state without moments, which lies at +3270."]}}